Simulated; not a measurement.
{"formula": "MgIn2O4", "space_group": "Imma", "property": "Seebeck coefficient against doping and temperature", "of": {"carriers": "electrons"}, "method": {"name": "Boltzmann equation at a constant relaxation time, on HSE06's bands with spin–orbit coupling, as our own script fitted them to its levels and r²SCAN's", "program": "The DFT code and BoltzTraP2 26.3.1", "known_error": "In our only tests with gaps over 1 eV in r²SCAN, on three oxides and TiCoSb, whose gaps reach 2.2 eV, it fell short of all 14 measured coefficients, typically by a third."}, "notes": ["BoltzTraP2 interpolated the bands from 208 k-points that symmetry leaves distinct, and misses further points near the edges by about 3 meV.", "Each mass is that of one parabolic band with as many electrons and the same conductivity or Seebeck coefficient.", "The values without an axis are for grains of all orientations side by side.", "While one sign of carrier conducts, the coefficient depends on how the relaxation time changes with energy, and not on its length. The second set of values has scattering in proportion to the density of states, which in doped crystals missed measurements by more, nearly always falling short, and sometimes had the wrong sign.", "The highest power factor is sought among the dopings of 10¹⁷ to 10²¹ per cm³ that give the coefficient the carriers' own sign, and leave the Fermi level within 0.5 eV of the gap.", "Doping only moves the Fermi level in the static crystal's bands, which is crude at 10²¹ per cm³. Phonon drag and polarons are left out, and whether the crystal can be so doped or so heated isn't calculated.", "The remaining notes are on the crystal's structure and ground state.", "The gap of an oxide of Zn, Cd, In or tetravalent Sn in r²SCAN is often half the real one."], "caution": "Some of these results are doubtful; see the notes after them.", "structure": {"cell": {"a": 6.241, "b": 6.357, "c": 8.847}, "sites": [["Mg", "4c", 0.25, 0.25, 0.25], ["In", "4a", 0, 0, 0], ["In", "4e", 0, 0.25, 0.6308], ["O", "8h", 0, 0.0241, 0.2428], ["O", "8i", 0.2358, 0.25, 0.0119]], "relaxed_in": "r²SCAN", "starting_structure": "a calculated one from the Materials Project"}, "values": {"net_doping_per_cm3": [1e+18, 1e+19, 1e+20, 1e+21], "seebeck_coefficient_microvolt_per_K": {"300 K": [-321, -142, -38, null], "600 K": [-411, -220, -74, null], "900 K": [-464, -270, -106, null]}, "seebeck_coefficient_with_scattering_by_density_of_states_microvolt_per_K": {"300 K": [-273, -104, -20, null], "600 K": [-361, -174, -43, null], "900 K": [-413, -220, -66, null]}, "seebeck_coefficient_by_axis_microvolt_per_K": {"a": {"300 K": [-320, -141, -38, null], "600 K": [-410, -219, -74, null], "900 K": [-464, -270, -106, null]}, "b": {"300 K": [-322, -142, -38, null], "600 K": [-411, -220, -74, null], "900 K": [-465, -270, -106, null]}, "c": {"300 K": [-321, -142, -38, null], "600 K": [-411, -220, -73, null], "900 K": [-464, -270, -106, null]}}, "conductivity_over_relaxation_time_1e18_per_ohm_m_s": {"300 K": [0.11, 1.0, 9.4, null], "600 K": [0.1, 1.0, 9.3, null], "900 K": [0.099, 0.98, 9.1, null]}, "conductivity_over_relaxation_time_by_axis_1e18_per_ohm_m_s": {"a": {"300 K": [0.1, 1.0, 9.2, null], "600 K": [0.1, 0.99, 9.0, null], "900 K": [0.097, 0.96, 8.9, null]}, "b": {"300 K": [0.11, 1.1, 9.5, null], "600 K": [0.1, 1.0, 9.4, null], "900 K": [0.1, 0.99, 9.2, null]}, "c": {"300 K": [0.11, 1.1, 9.5, null], "600 K": [0.1, 1.0, 9.4, null], "900 K": [0.1, 0.99, 9.2, null]}}, "fermi_level_above_the_conduction_band_bottom_eV": {"300 K": [-0.03, 0.05, 0.28, null], "600 K": [-0.12, 0.02, 0.27, null], "900 K": [-0.22, -0.03, 0.26, null]}, "conductivity_mass_in_electron_masses": {"300 K": [0.27, 0.27, 0.3, null], "600 K": [0.28, 0.28, 0.3, null], "900 K": [0.28, 0.29, 0.31, null]}, "seebeck_mass_in_electron_masses": {"300 K": [0.26, 0.26, 0.27, null], "600 K": [0.26, 0.26, 0.27, null], "900 K": [0.27, 0.27, 0.28, null]}, "highest_power_factor_over_relaxation_time_1e10_W_per_m_K2_s": {"300 K": 2.1, "600 K": 5.8, "900 K": 10}, "doping_at_that_power_factor_per_cm3": {"300 K": 1e+19, "600 K": 3e+19, "900 K": 6e+19}, "seebeck_coefficient_at_that_power_factor_microvolt_per_K": {"300 K": -131, "600 K": -134, "900 K": -136}, "gap_of_these_bands_eV": 2.97}, "ground_state": {"method": "r²SCAN", "program": "dft", "energy_above_hull_meV_per_atom": 33, "magnetic_order": "none"}, "notes_on_the_results": {"notes": ["The bands are r²SCAN's, corrected by a fit to HSE06's own levels at 38 k-points. Near the edges the fit misses a point that is left out of it by about 6 meV, on average.", "The bands have a gap of 2.97 eV, against a gap of 2.02 eV in r²SCAN with spin–orbit coupling.", "Within 0.3 eV of their bottom, the conduction bands have minima at Γ (one valley).", "A null Seebeck coefficient at one doping is where the Fermi level would lie over 0.5 eV beyond the gap, which wasn't calculated."]}, "run_times": {"this_property": ["r²SCAN+SOC single point with band energies, 6 runs (14 atoms, 4×4×4 k-mesh): from 8 s (bands at 8 k-points) to 17 s (bands at 66 k-points) on 16 vCPUs (AMD EPYC), summing to 78 s.", "Gaussian-process model of a hybrid's correction to the bands, 3 runs: 2 to 3 s each on 4 vCPUs (Intel Xeon), summing to 7 s.", "HSE06+SOC single point with band energies, 2 runs (14 atoms, 3×3×3 k-mesh, light settings): 59 s (bands at 12 k-points) and 67 s (bands at 18 k-points) on 16 vCPUs (AMD EPYC).", "BoltzTraP2, band interpolation and Boltzmann transport (14 atoms, 12 bands, 208 irreducible k-points): 7 s on 4 vCPUs (Intel Xeon).", "BoltzTraP2, band interpolation and search for valleys (14 atoms, 12 bands, 208 irreducible k-points): 3 s on 4 vCPUs (Intel Xeon).", "Together these used 56 vCPU-minutes."]}}